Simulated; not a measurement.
{"material": "amorphous SiO₂/largely crystalline HfO₂ with an oxide layer of 50% Sc and 50% Te", "family": "dipole layers between amorphous silica and largely crystalline hafnia", "design": {"dopant": "Sc", "codopant": "Te", "share": 50}, "added_cations_1e14_per_cm2": {"Sc": 3.63, "Te": 3.63}, "method": "Learned potentials made this structure. NEP89 quenched the two films, and PET-MAD relaxed them, and then, with every mass set to 25 u, melted the middle of the stack at 5000 K, held it at 3200 K for 4.5 ps, cooled it to 1400 K in 9 ps and then to 100 K, and relaxed it. r²SCAN at 500 eV (PAW, Γ point, dipole correction) then relaxed it for up to 12 steps, towards 0.12 eV/Å. Atoms tagged 0 stayed where the potentials put them, and those tagged 2 moved as one body. The undoped stacks' and crystalline oxides' values were calculated beforehand in the DFT code, with the same PAW files. A threshold shift is the vacuum step of a blank, which is the same stack with a layer of HfO₂, less this stack's.", "check_against_measurements": "This method missed its check: for six elements, differences between mean shifts were 0.32 V off, where 0.25 was allowed and predicting no change gives 0.44. That supports a large change's direction, and not its size. The other quantities are unchecked. Measured with Sc alone, in other stacks: −0.05 V for a whole film of its oxide, with fixed charge taken out (Adachi et al., ECS Transactions 11(4), 157, 2007). No measured shift was compared for Te.", "limits": "There is no silicon channel, gate metal or fixed charge, and the layer was put at the interface by hand. The potentials have no explicit long-range electrostatics. PET-MAD's energies favour large dipoles more than r²SCAN's do, so it probably exaggerates differences between layers. The slab's free faces can set its gap. The melt's height is fixed by an assumed volume for each oxide, which the added thickness mostly repeats.", "note": "This is one small glass. Its step scatters from glass to glass by 0.6 to 1.2 V, depending on the layer, so only the mean of many is a prediction. A state's shares are as the DFT code divides it among the atoms, and another division would give other shares.", "zero_of_the_shifts": "The blank only adds HfO₂ to HfO₂, which should shift nothing, yet its vacuum step lies 0.26 ± 0.05 V from that of the stack with no layer, for an unknown cause. So the zero of these shifts is unsure by about that much, and those from the blank were mostly more negative than the measured ones.", "threshold_shift_of_all_cells_V": {"mean": -0.511, "standard_error": 0.065, "cells": 126, "mean_from_the_stack_with_no_layer": -0.248}, "r2SCAN": {"vacuum_step_hafnia_less_silica_eV": -0.816, "slab_gap_eV": 3.676, "highest_filled_state_shares": {"O": 0.87, "Si": 0.0, "Hf": 0.04, "Sc": 0.0, "Te": 0.09}, "lowest_empty_state_shares": {"O": 0.44, "Si": 0.01, "Hf": 0.03, "Sc": 0.03, "Te": 0.49}, "threshold_shift_V": -0.579, "largest_force_left_eV_per_angstrom": 0.176, "dopants": {"Sc": {"effective_coordination_number": 5.11, "oxygen_bond_angstrom": 2.098, "share_of_its_oxygens_on_Si": 0.14, "share_of_its_oxygens_on_Hf": 0.62}, "Te": {"effective_coordination_number": 3.28, "oxygen_bond_angstrom": 1.934, "share_of_its_oxygens_on_Si": 0.17, "share_of_its_oxygens_on_Hf": 0.33}}, "Si_O_Si_bridges": 44, "oxygens_on_one_Si": 8, "O_O_bonds": 0}, "structure_from_the_learned_potentials": {"cell_angstrom": [10.5, 10.5, 29.0], "elements": "O O Si O Si O O O O O Si Si O O O O O O O Si O O Si O O O O O Si O O O O Si O Si O Si O O Si O O O Si O O O Si O Si Si Si Si Si O O O O O O O O O Si Si Si Si O Si O Si O O O Hf O O O O O O O Hf Hf O O O O O Hf Hf O O O O O O Hf Hf O O Hf O Hf O O Hf Hf O Hf Hf O O Hf O Hf O O Hf O O O O O O Hf O Hf O O Hf O O O Hf O Hf Hf O O Hf Hf O Sc O O O O O O O O Te Te O O Sc Sc Te O O O O Sc Te", "tags": "1110110010000111110001001100101010111010100110110100000000110000011111112122121211122221112122111121111112211221122212222121222211221112112221121111111111111111111111", "positions_angstrom": [[2.309, 3.525, 11.674], [10.227, 4.688, 9.304], [2.219, 0.532, 9.268], [2.556, 7.418, 8.482], [2.588, 5.004, 16.502], [8.213, 1.539, 13.127], [2.048, 0.667, 7.655], [3.734, 3.728, 5.722], [1.657, 9.549, 9.616], [0.396, 8.59, 7.438], [4.088, 7.032, 8.132], [5.14, 9.681, 6.603], [4.251, 5.845, 7.044], [9.114, 5.952, 18.5], [5.428, 8.39, 15.729], [5.192, 10.299, 11.738], [0.155, 7.364, 9.666], [6.151, 5.479, 11.616], [7.866, 5.01, 7.333], [4.957, 4.532, 6.406], [5.914, 10.472, 7.804], [8.272, 10.474, 8.995], [1.022, 4.642, 8.295], [4.654, 8.32, 7.342], [7.609, 9.208, 12.292], [6.41, 8.868, 9.938], [7.579, 8.41, 7.633], [7.849, 2.363, 8.072], [9.0, 2.468, 12.019], [9.134, 9.117, 5.561], [0.072, 2.408, 12.373], [1.551, 3.405, 7.384], [7.2, 4.197, 9.711], [1.189, 8.236, 8.786], [4.793, 2.34, 11.79], [10.18, 5.986, 10.34], [6.116, 5.119, 18.113], [7.139, 3.821, 8.152], [3.503, 5.814, 11.551], [9.204, 5.132, 5.19], [2.223, 4.991, 11.02], [6.347, 9.361, 5.527], [3.873, 10.435, 5.93], [2.238, 4.905, 9.376], [6.217, 9.045, 11.54], [7.524, 7.031, 5.446], [6.099, 2.961, 14.093], [1.353, 1.564, 10.186], [2.306, 0.413, 6.072], [3.765, 0.795, 9.733], [7.704, 5.474, 5.784], [7.001, 9.549, 8.628], [0.225, 5.644, 5.577], [2.143, 3.384, 5.842], [7.676, 8.526, 6.008], [5.615, 3.677, 7.623], [6.231, 4.824, 5.378], [2.024, 1.841, 5.338], [4.88, 6.635, 9.497], [8.881, 1.906, 10.533], [0.423, 7.21, 5.121], [0.58, 5.734, 7.171], [1.295, 9.807, 5.406], [1.266, 4.502, 5.013], [0.193, 8.676, 5.846], [4.93, 6.437, 11.117], [7.564, 4.942, 11.078], [7.838, 1.459, 9.406], [8.659, 6.124, 10.859], [4.974, 1.077, 10.778], [4.489, 0.646, 14.39], [1.536, 2.099, 11.721], [9.131, 6.914, 22.153], [7.441, 9.61, 14.964], [7.382, 9.667, 23.926], [5.634, 8.378, 23.546], [2.435, 8.009, 18.574], [2.136, 4.394, 21.963], [3.929, 10.327, 20.18], [3.885, 1.984, 23.985], [3.205, 3.478, 16.501], [9.188, 0.471, 18.332], [9.348, 7.953, 14.304], [9.138, 3.135, 23.551], [0.383, 0.55, 22.452], [5.639, 4.386, 21.966], [0.387, 1.984, 23.98], [0.911, 1.89, 16.57], [2.479, 8.552, 15.484], [9.044, 2.981, 18.185], [9.132, 8.379, 23.545], [9.107, 9.698, 19.89], [3.879, 9.668, 23.921], [7.383, 7.226, 23.973], [4.031, 10.442, 17.002], [1.864, 0.371, 18.294], [3.876, 5.157, 20.25], [7.784, 7.404, 16.723], [7.383, 5.795, 22.446], [7.426, 1.707, 18.51], [0.14, 8.468, 19.59], [7.279, 5.601, 20.335], [3.804, 8.084, 17.004], [0.237, 3.269, 20.125], [2.024, 9.609, 19.76], [3.88, 7.228, 23.972], [3.883, 4.424, 23.918], [0.468, 6.876, 18.409], [2.002, 4.406, 19.891], [0.379, 9.67, 23.917], [3.882, 5.797, 22.446], [7.139, 6.748, 18.53], [7.358, 3.076, 20.025], [7.387, 1.982, 23.987], [3.884, 0.55, 22.458], [0.385, 4.425, 23.914], [3.448, 1.807, 17.688], [5.637, 9.637, 21.968], [2.134, 6.917, 22.148], [5.638, 3.132, 23.553], [2.136, 1.664, 22.164], [6.44, 10.424, 18.028], [5.633, 6.911, 22.156], [7.589, 8.366, 19.771], [2.131, 9.64, 21.963], [9.136, 4.389, 21.963], [2.136, 3.136, 23.549], [5.636, 1.661, 22.171], [5.79, 9.547, 19.701], [1.686, 5.176, 17.935], [9.134, 1.665, 22.167], [7.385, 0.547, 22.46], [0.49, 5.757, 20.299], [5.322, 7.945, 18.563], [6.341, 1.432, 10.012], [2.132, 8.38, 23.542], [2.448, 1.14, 12.658], [5.639, 4.175, 19.74], [0.382, 5.799, 22.441], [7.388, 4.423, 23.921], [9.127, 9.64, 21.966], [9.035, 4.314, 19.763], [0.897, 7.336, 14.796], [0.384, 7.229, 23.968], [8.957, 9.852, 13.654], [1.636, 5.5, 15.254], [0.364, 0.389, 20.379], [7.366, 0.426, 20.314], [2.444, 2.642, 19.145], [0.794, 5.636, 11.482], [0.59, 10.349, 14.356], [9.088, 0.97, 15.316], [5.241, 7.793, 11.947], [7.234, 7.709, 14.99], [4.264, 2.352, 13.638], [5.205, 2.416, 18.631], [3.72, 6.157, 16.644], [2.471, 9.728, 13.77], [5.776, 10.415, 16.075], [0.145, 0.227, 16.216], [8.295, 3.925, 12.124], [6.829, 1.802, 16.36], [1.593, 8.205, 13.106], [0.24, 7.608, 16.651], [0.359, 1.834, 18.776], [7.826, 2.539, 14.924]]}, "structure_after_r2SCAN": {"cell_angstrom": [10.5, 10.5, 29.0], "elements": "O O Si O Si O O O O O Si Si O O O O O O O Si O O Si O O O O O Si O O O O Si O Si O Si O O Si O O O Si O O O Si O Si Si Si Si Si O O O O O O O O O Si Si Si Si O Si O Si O O O Hf O O O O O O O Hf Hf O O O O O Hf Hf O O O O O O Hf Hf O O Hf O Hf O O Hf Hf O Hf Hf O O Hf O Hf O O Hf O O O O O O Hf O Hf O O Hf O O O Hf O Hf Hf O O Hf Hf O Sc O O O O O O O O Te Te O O Sc Sc Te O O O O Sc Te", "tags": "1110110010000111110001001100101010111010100110110100000000110000011111112122121211122221112122111121111112211221122212222121222211221112112221121111111111111111111111", "positions_angstrom": [[2.239, 3.537, 11.62], [10.228, 4.68, 9.303], [2.151, 0.542, 9.268], [2.556, 7.418, 8.482], [1.649, 5.252, 16.814], [8.245, 1.549, 13.296], [2.048, 0.667, 7.655], [3.734, 3.728, 5.722], [1.623, 9.551, 9.623], [0.396, 8.59, 7.438], [4.088, 7.032, 8.132], [5.14, 9.681, 6.603], [4.251, 5.845, 7.044], [8.211, 6.371, 18.781], [4.627, 8.637, 16.16], [5.119, 10.312, 11.681], [0.133, 7.356, 9.636], [6.093, 5.486, 11.605], [7.866, 5.01, 7.333], [4.957, 4.532, 6.406], [5.914, 10.472, 7.804], [8.215, 10.504, 9.062], [1.022, 4.642, 8.295], [4.654, 8.32, 7.342], [7.523, 9.263, 12.2], [6.338, 8.852, 9.892], [7.579, 8.41, 7.633], [7.849, 2.363, 8.072], [8.847, 2.486, 12.133], [9.134, 9.117, 5.561], [-0.059, 2.622, 12.308], [1.551, 3.405, 7.384], [7.194, 4.222, 9.703], [1.189, 8.236, 8.786], [4.526, 2.268, 11.818], [10.154, 5.988, 10.331], [5.226, 5.631, 18.381], [7.139, 3.821, 8.152], [3.457, 5.837, 11.556], [9.204, 5.132, 5.19], [2.19, 5.017, 11.002], [6.347, 9.361, 5.527], [3.873, 10.435, 5.93], [2.236, 4.926, 9.362], [6.123, 9.059, 11.49], [7.524, 7.031, 5.446], [5.828, 2.383, 14.07], [1.243, 1.575, 10.149], [2.306, 0.413, 6.072], [3.687, 0.809, 9.705], [7.704, 5.474, 5.784], [7.001, 9.549, 8.628], [0.225, 5.644, 5.577], [2.143, 3.384, 5.842], [7.676, 8.526, 6.008], [5.615, 3.677, 7.623], [6.231, 4.824, 5.378], [2.024, 1.841, 5.338], [4.862, 6.612, 9.49], [8.723, 1.94, 10.629], [0.423, 7.21, 5.121], [0.58, 5.734, 7.171], [1.295, 9.807, 5.406], [1.266, 4.502, 5.013], [0.193, 8.676, 5.846], [4.887, 6.442, 11.108], [7.512, 4.94, 11.099], [7.757, 1.495, 9.447], [8.645, 6.092, 10.884], [4.883, 1.096, 10.755], [3.876, 0.49, 14.392], [1.341, 2.189, 11.658], [8.19, 7.359, 22.43], [6.42, 9.678, 14.715], [6.441, 10.111, 24.204], [4.693, 8.822, 23.824], [1.547, 8.414, 18.858], [1.195, 4.839, 22.24], [2.975, 10.798, 20.352], [2.944, 2.429, 24.263], [2.241, 3.731, 16.818], [8.219, 0.874, 18.627], [8.502, 8.086, 14.715], [8.197, 3.58, 23.828], [-0.558, 0.995, 22.73], [4.698, 4.83, 22.244], [-0.554, 2.429, 24.257], [-0.492, 2.254, 16.844], [1.727, 8.689, 15.724], [8.098, 3.42, 18.498], [8.191, 8.823, 23.822], [8.181, 10.127, 20.184], [2.938, 10.113, 24.198], [6.442, 7.671, 24.251], [3.185, 11.024, 17.003], [0.913, 0.736, 18.405], [2.935, 5.553, 20.513], [7.005, 8.153, 17.142], [6.442, 6.24, 22.724], [6.48, 2.14, 18.799], [-0.79, 8.907, 19.794], [6.356, 6.062, 20.618], [2.964, 8.255, 17.32], [-0.712, 3.674, 20.419], [1.082, 10.05, 19.981], [2.94, 7.673, 24.25], [2.942, 4.868, 24.196], [-0.42, 7.248, 18.728], [1.076, 4.74, 20.184], [-0.562, 10.114, 24.195], [2.941, 6.242, 22.724], [6.281, 7.228, 18.832], [6.424, 3.528, 20.329], [6.446, 2.427, 24.265], [2.943, 0.995, 22.736], [-0.556, 4.87, 24.192], [2.656, 2.176, 18.024], [4.696, 10.081, 22.246], [1.193, 7.361, 22.426], [4.697, 3.577, 23.831], [1.195, 2.109, 22.442], [5.444, 10.844, 18.324], [4.692, 7.355, 22.434], [6.66, 8.805, 20.099], [1.19, 10.085, 22.24], [8.195, 4.834, 22.241], [1.195, 3.581, 23.826], [4.696, 2.106, 22.449], [4.861, 9.968, 20.002], [0.743, 5.494, 18.223], [8.193, 2.11, 22.444], [6.444, 0.992, 22.737], [-0.4, 6.168, 20.576], [4.392, 8.338, 18.92], [6.226, 1.526, 9.988], [1.191, 8.825, 23.82], [2.122, 1.203, 12.7], [4.744, 4.674, 20.015], [-0.558, 6.244, 22.718], [6.447, 4.867, 24.199], [8.186, 10.084, 22.244], [8.102, 4.733, 20.056], [0.062, 7.549, 15.104], [-0.557, 7.674, 24.246], [8.333, 9.945, 13.824], [0.758, 5.703, 15.525], [-0.544, 0.817, 20.627], [6.428, 0.861, 20.597], [1.476, 2.976, 19.416], [0.782, 5.684, 11.468], [-0.063, 10.775, 14.828], [8.017, 0.737, 15.689], [5.178, 7.802, 11.922], [6.467, 7.93, 15.375], [3.861, 2.168, 13.608], [4.336, 2.897, 18.933], [2.827, 6.363, 16.983], [1.67, 9.961, 14.131], [4.994, 10.668, 16.298], [-0.715, 0.438, 16.623], [8.096, 3.924, 12.215], [6.1, 2.18, 16.661], [0.532, 8.594, 13.432], [-0.527, 7.905, 16.93], [-0.624, 2.273, 19.012], [7.325, 2.504, 15.218]]}, "run_times": ["melt and quench of 2 cells with the learned potential PET-MAD, 64 runs (166 atoms): 2,055 to 4,814 s each on 4 vCPUs (AMD EPYC, Intel Xeon).", "r²SCAN relaxation, 128 runs (166 atoms): 116 to 928 s each on 16 vCPUs (AMD EPYC, Intel Xeon).", "HSE06 single point, 4 runs (166 atoms): 445 to 542 s each on 16 vCPUs (AMD EPYC)."]}